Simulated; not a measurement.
{"formula": "ZrRhSn", "space_group": "P-62m", "property": "optical response and colour of a metal", "method": {"name": "r²SCAN", "program": "dft", "known_error": "In our tests on 21 metals, its reflectance near 633 nm missed the measured one by 4 percentage points in the median, but by 19 to 28 in copper, TiN and AuAl₂, and in an earlier test by 38 in VN."}, "notes": ["The spectrum is that of independent particles, without local fields or spin–orbit coupling. The free electrons' damping isn't calculated, but taken as 0.1 eV. The transitions between bands are smeared by 0.1 eV, and their lifetimes, which would smooth peaks and dips, are left out.", "A reflectance is a flat surface's at normal incidence, and the colour is that of its mirror reflection in daylight. They and ε are means over polarisations. The film is free-standing and has that mean ε, and the sunlight is AM1.5G. The sphere is far smaller than the wavelength, and a value for a range is a mean over photon energy.", "The lowest plasmon is taken as the first energy at which ε₁ rises through zero with an ε₂ under 2, or under 5 if that zero is sharp. The strongest peak of energy loss can lie far higher. Over 8 eV ε₁ often grazes zero, so the plasmon can be many eV wide, and another zero could have counted. Its energy hasn't been tested against measurement.", "The remaining notes are on the crystal's structure and ground state.", "A real form can lie above another if it is made at high pressure or temperature. DFT can also misrank two forms, as r²SCAN puts rutile above anatase, and hcp Co above bcc."], "caution": "Some of these results are doubtful; see the notes after them.", "structure": {"cell": {"a": 7.336, "c": 3.672}, "sites": [["Zr", "3f", 0.3976, 0, 0], ["Rh", "1a", 0, 0, 0], ["Rh", "2d", "1/3", "2/3", 0.5], ["Sn", "3g", 0.733, 0, 0.5]], "relaxed_in": "r²SCAN", "starting_structure": "a calculated one from the Materials Project"}, "values": {"unscreened_plasma_energy_of_free_electrons_eV": 2.67, "least_unscreened_plasma_energy_over_polarisations_eV": 0.94, "polarisation_of_plasmon_and_onset": "along c", "lowest_plasmon_eV": 15.73, "interband_onset_eV": null, "reflectance_percent": {"450 nm": 52, "550 nm": 53, "633 nm": 51, "650 nm": 51}, "permittivity_at_633_nm": {"ε1": 16, "ε2": 23}, "interband_ε2": {"0.5 eV": 14, "0.75 eV": 11, "1 eV": 21, "1.25 eV": 25, "1.5 eV": 20, "2 eV": 24, "3 eV": 19, "5 eV": 9.3}, "colour_CIELAB": {"L*": 78, "a*": -1, "b*": 1, "C*": 1}, "sunlight_absorbed_by_an_opaque_piece_percent": 47, "daylight_through_a_10_nm_film_percent": 17, "width_of_hyperbolic_range_eV": 0.16, "absorption_of_a_small_sphere_in_water_um2_per_um3": {"400 to 700 nm": 9.5, "700 to 1350 nm": 3.6}, "mean_interband_ε2_from_800_to_2500_nm": 19}, "ground_state": {"method": "r²SCAN", "program": "dft", "energy_above_hull_meV_per_atom": 13, "magnetic_order": "none"}, "notes_on_the_results": {"notes": ["The free electrons' plasma energy is 2.67 eV (0.9 across c and 4.4 along c). The plasmon is given for light polarised along c, where the crystal conducts best. That polarisation's ε₁ first rises through zero at 0.86 eV, but with an ε₂ of 18 that is too damped to count as a plasmon. The lowest zero that is sharp, or has little loss, is the plasmon at 15.73 eV.", "Up to 8 eV, the mean ε₂ of the transitions between bands has local peaks of 25 at 1.2 eV and 27 at 2.2 eV. For light polarised along c, the ε₂ of the transitions between bands is already over 1 at 0.3 eV, the lowest energy that is looked at, so no onset is given. A clear window, in which it stays under 1 just above the plasmon, is looked for only where the plasmon lies under 5 eV.", "At 633 nm, depending on the polarisation, it reflects 53% across c and 47% along c, a contrast of 6 points.", "The absorption of a small sphere of it in water has no strong, clear peak between 0.5 and 5 eV, but rises to 56 μm² per μm³ by 5 eV. The sphere's plasmon needs ε₁ near −3.5 and a small ε₂.", "From 0.3 eV, the lowest energy that is looked at, to 0.46 eV the crystal is hyperbolic: ε₁ is negative for one polarisation and positive for another, and in both larger in size than ε₂. The loss matters least at 0.31 eV, where ε is 28 + 3.5i across c and −144 + 62i along c. Its upper end is set by the negative ε₁, and just beyond it ε is −41 + 43i along c.", "Its free electrons move almost only along one direction. Such a metal often opens a gap by a Peierls distortion, which needs a larger cell or less symmetry than the relaxation allows.", "The remaining notes are on the crystal's structure and ground state.", "The crystal lies 13 meV per atom above another structure of this formula, one from the Materials Project in space group P-62c."]}, "run_times": {"this_property": ["r²SCAN single point with independent-particle optics (9 atoms, 432 k-points, 80 empty bands): 21 min on 4 vCPUs (AMD EPYC)."]}}